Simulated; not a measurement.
{"property": "adsorption energy", "adsorbate": "SiCl4", "adsorbate_name": "silicon tetrachloride", "adsorbate_formula": "Cl4Si", "surface": "bare rutile TiO₂(110)", "series": ["Adsorption of the chlorosilanes on bare rutile TiO₂(110), changing the number of Cl", "Adsorption of the methylchlorosilanes on bare rutile TiO₂(110), changing the number of Cl", "Adsorption of the compounds SiX4 on bare rutile TiO₂(110), changing the ligands", "Adsorption of the compounds MCl4 on bare rutile TiO₂(110), changing the central atom M", "Adsorption of SiCl4 on the bare (110) faces of rutile oxides, changing the metal", "Adsorption of SiCl4 on bare TiO₂ and SrTiO₃, changing the form and face", "Adsorption of SiCl4 on rutile TiO₂(110), changing how the surface is ended"], "definition": "The energy of the slab with one adsorbate, less those of the relaxed clean slab and the free adsorbate, so that a negative one means binding. It has no zero-point, thermal or spin–orbit term.", "method": "Plane-wave PAW DFT, with a dipole correction and Gaussian smearing of 0.01 eV, extrapolated to none. r²SCAN+rVV10 relaxed the slabs at a cutoff of 570 eV with a shifted 2×2 mesh. rev-vdW-DF2, RPBE-D3, HSE06-D3 and ωB97M-V are self-consistent single points on those structures, at 510 eV (570 for ωB97M-V). D3 is the dftd3 library's, with zero damping for RPBE and Becke–Johnson damping for HSE06. The free adsorbate is in a box, at Γ. The DFT code's cutoffs are the middle of a smooth edge, and its single points have its search for lower electronic states. The slab's runs have no spin, and that with the adsorbate was tested for a magnetic state.", "slab": "The slab was cut from the bulk crystal, with 3 trilayers, of which the lowest is held. Its back has split water, which stands in for the crystal below. Its cell has 78 O, 12 H and 36 Ti, and one adsorbate on one side, which is 0.87 per nm².", "search": "The learned potential PET-MAD with D3 and another learned potential proposed poses from 208 starts and 48 further moves. DFT took a few steps in 10 trials, and went on to relax 3. The search was for the whole molecule, and didn't look for its reactions, whose products may lie much lower. Starts were put in contact, so a barrier may lie between the gas and a structure here.", "known_errors": "Against 25 measured energies of small molecules on bare MgO, TiO₂ and ZnO, r²SCAN+rVV10 passed our check. It missed them by 0.12 eV on average (20% of their mean), always binding too strongly, and changes between like cases by 0.08 eV (23%). The other methods' errors in the energies were 9% in rev-vdW-DF2, 17% in RPBE-D3, 24% in HSE06-D3 and 19% in ωB97M-V. None of those adsorbates had Cl or Si, so this case counts as unchecked. In 76 adsorptions of molecules on silicon and, less often, its oxide and nitride, mostly weak ones, the mean differences from our values corrected to CCSD(T) were 8% (0.05 eV) for r²SCAN+rVV10, 10% for rev-vdW-DF2, 12% for ωB97M-V, 15% for RPBE-D3 and 17% for HSE06-D3. In 70 random cases, two searches that were at least as thorough as this one differed by over 0.05 eV in five (by up to 1.2 eV, or about 50%), and in a sixth only one of them found a minimum with the molecule whole. So a lower structure is missed in a few per cent or more. In 25 cases, 1.3 to 2 times the area moved the energy by 0.02 eV on average (1%), and 0.19 at most. In 27 cases on nine crystalline faces, a slab half as thick again moved it by 0.01 eV on average (1%) and 0.08 at most, but on rutile TiO₂(110) the thickness moved it by up to 0.3 eV (12%).", "notes": ["Binding on this face swings with the number of layers. On the bare slab, split water is bound about 0.1 eV (8%) more strongly than the mean for six and seven layers, and NH₃ within 2% of it. The slab's highest filled level lies in its lower half, about 0.3 eV inside the upper half's gap."], "adsorption_energy_eV": {"r²SCAN+rVV10": -0.73, "rev-vdW-DF2": -0.58, "RPBE-D3": -0.57, "HSE06-D3": -0.93, "ωB97M-V": -0.79}, "agreement": "The 5 functionals agree on the sign. They span 0.36 eV, or 49% of r²SCAN+rVV10's value.", "lower_product_from_another_start": {"about": "So in r²SCAN+rVV10 the whole adsorbate is at best metastable. The barrier to this wasn't calculated and may be high, and other products may lie lower.", "binding": "It is split into Cl3Si (bonded to the surface's O and Ti) and Cl (bonded to the surface's Ti). Within the adsorbate 1 Si–Cl bond opened. Within the slab 1 Ti–O bond opened.", "energy_from_the_same_zero_eV": {"r²SCAN+rVV10": -2.05, "rev-vdW-DF2": -1.77, "RPBE-D3": -1.71, "HSE06-D3": -2.31, "ωB97M-V": -2.16}}, "log10_of_the_desorption_rate_per_s": {"about": "Only an estimate, which takes the binding energy for the barrier. Its prefactor of 1e16 per second is assumed, and could be off by two or three powers of ten. Each 0.1 eV of error in the energy is about another, and r²SCAN+rVV10 mostly binds too strongly, so the true rate is probably higher, and may lie outside the range. A reaction may come first.", "150 °C": {"r²SCAN+rVV10": 7, "range_over_the_functionals": [5, 9]}, "300 °C": {"r²SCAN+rVV10": 10, "range_over_the_functionals": [8, 11]}}, "in_r²SCAN+rVV10": {"geometry": {"about": "A bond here is a distance within 0.4 Å of the sum of two covalent radii, or 0.3 Å with H.", "binding": "2 of its Cl are each bonded to 1 Ti of the surface.", "bonds_to_the_surface": {"adsorbate Cl (which had bonds to 1 Si) to surface Ti (which had bonds to 5 O)": {"ang": [2.95, 2.95], "bond_index_ICOBI": [0.12, 0.12]}}, "height_of_its_lowest_Cl_over_the_outermost_O_ang": 1.53, "its_most_changed_bonds_free_and_adsorbed_ang": {"Si–Cl": [[2.022, 2.0], [2.022, 2.041], [2.022, 2.041], [2.022, 2.014]]}, "largest_move_in_the_slab_but_for_H_ang": {"O": 0.04}, "shortest_distance_to_its_periodic_images_ang": 8.32}, "parts_of_the_energy_eV": {"straining_the_slab": 0.03, "straining_the_adsorbate": 0.02, "joining_the_two_in_those_shapes": -0.78}, "rVV10's_term_within_the_whole_eV": -0.42, "bader_charges_e": {"net_on_the_adsorbate's_atoms": 0.05, "at_its_closest_bonds_before_and_after": {"adsorbate Cl (which had bonds to 1 Si)": [-0.76, -0.75], "surface Ti (which had bonds to 5 O)": [2.33, 2.33]}}, "dipole_of_the_free_adsorbate_debye": 0.0, "shift_of_the_vacuum_level_on_adsorption_eV": -0.55, "vibrations": {"about": "Harmonic and unscaled. The slab is fixed but for atoms bonded to the adsorbate (unless 6.5 or more times as heavy as their partner), so some modes are partly the slab's. The zero-point change is with all of it fixed. The adsorbed list has only modes with over 12% of their kinetic energy on the adsorbate. Modes against the surface are rough, and those under 100 cm⁻¹ aren't listed.", "free_per_cm": [614, 611, 611, 416, 218, 218, 218, 145, 145], "adsorbed_per_cm": [636, 608, 577, 414, 226, 225, 210, 157, 149], "change_of_zero_point_energy_on_adsorption_eV": 0.02}, "other_relaxed_structures": [{"binding": "1 of its Cl is bonded to 1 Ti of the surface.", "closest_bonds": ["adsorbate Cl (which had bonds to 1 Si) to surface Ti (which had bonds to 5 O), 3.00 Å"], "energy_from_the_same_zero_eV": -0.56}], "structure": {"about": "In Å, from the slab's nearest atom, with z along the outward normal.", "cell_ang": [[10.972, 0.0, 0.0], [3.312, 10.46, 0.0], [0.0, 0.0, 31.0]], "adsorbate": ["Si 0.94 1.21 3.99", "Cl 1.53 0.40 5.73", "Cl -0.07 -0.22 2.94", "Cl -0.23 2.81 4.30", "Cl 2.61 1.74 2.94"], "nearest_atoms_of_the_slab": ["Ti 0.00 0.00 0.00", "Ti 2.38 1.74 0.00", "O -0.48 -1.87 0.28", "O 4.31 1.64 0.28", "O -1.92 0.10 0.27", "O 2.86 3.61 0.27", "O 1.92 -0.12 0.25", "O -1.91 2.61 1.41", "O 0.47 4.35 1.41", "O 0.47 1.86 0.29", "O 4.29 -0.86 1.41", "O 1.91 -2.61 1.41"]}}, "orbital_levels_from_the_vacuum_eV": {"about": "A thin slab's edges differ from a thick crystal's, and may be those of either face. An empty level within 1.2 eV of the vacuum is left out.", "r²SCAN+rVV10": {"clean_slab_over_the_whole_zone": {"highest_filled": -7.53, "lowest_empty": -5.3}, "free_adsorbate": {"highest_filled": -8.47, "lowest_empty": -1.39}, "clean_slab_on_the_mesh": {"highest_filled": -7.59, "lowest_empty": -5.22}, "with_the_adsorbate_on_the_mesh": {"highest_filled": -7.04, "lowest_empty": -4.66, "shares_of_those_on_the_adsorbate": [0.0, 0.0]}}, "HSE06": {"clean_slab_over_the_whole_zone": {"highest_filled": -8.26, "lowest_empty": -4.88}, "free_adsorbate": {"highest_filled": -9.15, "lowest_empty": -1.26}, "clean_slab_on_the_mesh": {"highest_filled": -8.33, "lowest_empty": -4.82}, "with_the_adsorbate_on_the_mesh": {"highest_filled": -7.78, "lowest_empty": -4.27, "shares_of_those_on_the_adsorbate": [0.0, 0.0]}}}, "runs_below": "They are those on the slab with its adsorbate, and any that ran out of memory. The references' had like inputs, and are left out with their warnings. The first steps were stopped after six on purpose, which the DFT code can call a failure.", "run_times": ["relaxations with a learned potential, and not DFT (131 atoms): 17 s on one shared H100.", "search for poses with the learned potential PET-MAD-S 1.6.0 and D3 (131 atoms): 1,121 s on 16 vCPUs (AMD EPYC).", "r²SCAN+rVV10 first steps from several poses in the DFT code, 3 runs (131 atoms): 446 to 1,054 s each on 8 vCPUs (AMD EPYC).", "r²SCAN+rVV10 relaxation, 3 runs (131 atoms): 94 to 339 s each on 8 vCPUs (AMD EPYC).", "r²SCAN+rVV10 forces at displaced structures, for vibrations, in the DFT code (131 atoms): 3,752 s on 8 vCPUs (AMD EPYC).", "r²SCAN+rVV10 single point, 3 runs (131 atoms): 386 to 558 s each on 16 vCPUs (AMD EPYC, Intel Xeon).", "rev-vdW-DF2 and RPBE single points, 2 runs (131 atoms): 153 to 227 s each on 8 vCPUs (AMD EPYC).", "HSE06 single point, 2 runs (131 atoms): 30 to 34 s each on one H200.", "ωB97M-V single point, 2 runs (131 atoms): 64 to 74 s each on one H200."]}